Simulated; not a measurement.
{"formula": "Mg5Ga2Sn2", "space_group": "Cmce", "property": "Mössbauer parameters", "of": {"nucleus": "119Sn"}, "method": {"name": "r²SCAN", "program": "dft", "known_error": "In our tests its isomer shifts missed 27 measured ones by 0.12 mm/s on average, and its splittings were typically a quarter off, and too large for tin(II)."}, "notes": ["The parameters are for atoms at rest. Velocities are for the γ ray of 23.87 keV. The splitting has the sign of eQVzz, for the excited level's tabulated quadrupole moment Q of −132 mb (Stone, IAEA, INDC(NDS)-0833, 2021).", "The isomer shift is against CaSnO₃ or SnO₂, from the density at the nucleus by a straight line that is fitted to the measured shifts of 27 sites. How well it ranks similar crystals hasn't been tested.", "Spin–orbit coupling is left out, which can move the gradients at and beside Sn. In our tests it moved some heavy elements' by next to nothing, and Bi's in Bi₂Se₃ by over half."], "structure": {"cell": {"a": 16.56, "b": 6.9, "c": 6.911}, "sites": [["Mg", "4a", 0, 0, 0], ["Mg", "16g", 0.1215, 0.1721, 0.3277], ["Ga", "8f", 0, 0.1287, 0.6308], ["Sn", "8d", 0.2292, 0, 0]], "relaxed_in": "r²SCAN", "starting_structure": "a calculated one from the Alexandria database"}, "values": {"sites": {"Sn": {"isomer_shift_mm_per_s": 2.42, "quadrupole_splitting_mm_per_s": 1.43, "Vzz_1e21_V_per_m2": -16.9, "asymmetry": 0.38, "Vzz_axis": "along a"}}}, "ground_state": {"method": "r²SCAN", "program": "dft", "energy_above_hull_meV_per_atom": 114, "magnetic_order": "none"}, "notes_on_the_results": {"notes": ["By Löwdin's projections, Sn's valence shell holds 1.78 s and 3.38 p electrons, of which the p orbital along the axis of Vzz holds 1.38 electrons, and the two across it 1.00 each on average. These counts move charge from anions to cations, so they compare only between sites with like neighbours, and to about 0.03 electron. In our tests such counts followed large changes of a gradient, but not always those of about 10%. In a few test crystals an s electron was worth about +3.6 mm/s of shift, and a p electron −0.4."]}, "run_times": {"this_property": ["r²SCAN single point with electric field gradients, 2 runs (18 atoms): 10 s (480 k-points) and 18 s (216 k-points) on 16 vCPUs.", "r²SCAN single point (18 atoms, 216 k-points): 10 s on 16 vCPUs (AMD EPYC).", "Together these used 10 vCPU-minutes."]}}